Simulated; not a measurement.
{"formula": "Sr7Hf(BO3)6", "space_group": "R-3", "property": "doping limits", "method": {"name": "r²SCAN supercells of the charged native defects, at one k-point, corrected for their size, and set against HSE06's band edges", "program": "VASP 6.6.1, with our DFT code for the band edges and the permittivity, and pydefect 0.10.1 for the correction", "known_error": "Where two crystals' limits differed by 0.75 eV or more, the one with the lower value had reached the higher measured carrier density in 26 of 26 p-type pairs, mostly against three oxides, and 36 of 47 n-type ones, and in wide gaps the limits can be too hopeful by 0.7 eV or more."}, "notes": ["The limits are from vacancies of Sr, Hf, B and O; the vacancy of a whole BO₃ ion; interstitial Sr, Hf, B and O; the antisites O on Sr, O on Hf, O on B, Sr on O, Hf on O, Hf on Sr, Hf on B, B on O, Sr on Hf and B on Hf. Net charges are in brackets, with any spin. With its electrons paired, each is taken at its usual charges, or, if it has none, at growing charges of both signs, up to one that is too great for it, and beyond 4 only as far as its ions' full charges lead. Unpaired electrons are tried where one of those states has a level for them. A listed state needn't be the defect's stable one anywhere in the gap, and at a high charge may include carriers that the host traps beside it. No molecular ion was calculated as an interstitial. The supercell has 64 atoms, and its images lie 9.6 Å apart. There, at one mean-value k-point, away from Γ, VASP relaxed 154 defect structures with PBEsol, and then, with r²SCAN, each defect's best at each charge that it held. A relaxation stops, often at its first step in the second functional, once it is predicted to gain under 4 meV more in the first or 8 meV in the second, and that gain is counted. One that runs out of steps may have up to 50 meV left. The size correction (after Kumagai and Oba) uses a static permittivity of 10.5 to 11.1 by axis.", "A limit is the Fermi level at which the first of these native defects costs nothing, and says nothing of whether a dopant dissolves or is shallow.", "The remaining notes are on the crystal's structure and ground state.", "The gap in r²SCAN is typically 20 to 30% too narrow, by our tests."], "values": {"host_band_gap_eV": 6.12, "p_type_limit_above_valence_band_eV": 1.83, "n_type_limit_below_conduction_band_eV": null, "growth_for_these_limits": "the best for each doping"}, "structure": {"cell": {"a": 12.497, "c": 9.413}, "sites": [["Sr", "3a", 0, 0, 0], ["Sr", "18f", 0.0406, 0.4628, 0.316], ["Hf", "3b", 0, 0, 0.5], ["B", "18f", 0.0553, 0.1988, 0.2429], ["O", "18f", 0.0067, 0.7428, 0.7992], ["O", "18f", 0.0399, 0.1561, 0.3844], ["O", "18f", 0.0475, 0.8669, 0.1581]], "relaxed_in": "r²SCAN", "starting_structure": "a calculated one from the Materials Cloud three-dimensional crystals database, as copied in the data set Massive Atomic Diversity"}, "ground_state": {"method": "r²SCAN", "program": "our DFT code", "energy_above_hull_meV_per_atom": 0, "magnetic_order": "none"}, "notes_on_the_results": {"notes": ["Aligned by the mean electrostatic potential, HSE06's valence-band top lies 0.83 eV below r²SCAN's, and its conduction-band bottom 0.30 eV above r²SCAN's, whose gap is 4.99 eV with the supercell's settings. These values leave out spin–orbit coupling, which hardly changes the ground state's gap. HSE06 can make a gap this wide too narrow, and both limits too hopeful. In our tests the limits were up to 0.7 eV too hopeful in main-group oxides and nitrides, and the gaps fell shortest in salts, while those of titanates and a tantalate were about right. The chemical potentials are bounded by the crystal's competing phases, calculated in our DFT code with r²SCAN at 0 K, and by O₂ at 1000 K and 1 bar, with free energies from CODATA and the NIST-JANAF tables. Any lower form of its own formula is ignored.", "p-type limit: 1.83 eV, counted from the valence-band top into the gap. With the Fermi level there, Hf on Sr (2+) costs nothing. This is in the growth that favours p-type doping most, with chemical potentials, counted from the elements at 0 K, of −5.73 eV for Sr, −9.45 eV for Hf, −5.14 eV for B and −1.10 eV for O, in equilibrium with O₂ gas at 1000 K and 1 bar, solid Sr₃(BO₃)₂ from the Materials Project and solid SrB₂O₄ from the Materials Project.", "In that growth, with the Fermi level at the valence-band top, the formation energies, in the order in which the donors would pin it, are −3.66 eV for Hf on Sr (2+), −1.67 eV for interstitial B (3+), −1.10 eV for the O vacancy (2+), −1.46 eV for the BO₃ vacancy (3+), 1.82 eV for interstitial Hf (4+), 2.08 eV for B on O (4+, spin 1/2), 1.36 eV for the BO₃ vacancy (2+, spin 1/2), 2.12 eV for B on O (3+), 2.91 eV for Sr on O (3+, spin 1/2), 2.01 eV for interstitial B (2+, spin 1/2), 3.98 eV for interstitial Hf (3+, spin 1/2), 5.81 eV for Hf on O (4+), 1.52 eV for Hf on B (+), 1.94 eV for the O vacancy (+, spin 1/2), 4.15 eV for O on Sr (2+), 8.53 eV for Hf on O (3+, spin 1/2), 5.77 eV for Sr on O (2+), 6.66 eV for B on O (2+, spin 1/2), 4.06 eV for O on B (+), 9.72 eV for B on O (+) and 15.53 eV for Hf on O (+, spin 1/2). For interstitial Sr (2+), a lower form of interstitial Hf (4+), O on Sr (+), a lower form of Sr on O (2+), Sr on O (4+), Sr on O (+), Hf on O (2+), a lower form of Hf on O (4+), Hf on O (6+), a lower form of Hf on O (3+, spin 1/2), Hf on O (5+) and B on O (5+) there is only a rough estimate from PBEsol, by which each would pin the Fermi level later. Hf on Sr (2+) has 6 O at 2.10 Å, where Sr had 6 O at 2.51 Å.", "n-type limit: not settled, since the atoms didn't settle around one form of interstitial O (2−), which might pin first. The structures that did settle put it at 1.26 eV or more, counted from the conduction-band bottom into the gap. With the Fermi level at that value, Sr on Hf (2−) costs nothing. This is with chemical potentials, counted from the elements at 0 K, of −2.38 eV for Sr, −2.67 eV for Hf, −0.27 eV for B and −4.40 eV for O, in equilibrium with solid SrHf(BO₃)₂ from OQMD, solid HfB₂ from the Materials Project and solid SrHfO₃ from the Materials Project. The limit depends on how stable solid SrHf(BO₃)₂ really is, for which only a predicted structure was used.", "In that growth, with the Fermi level at the conduction-band bottom, the formation energies, in the order in which the acceptors would pin it, are −2.52 eV for Sr on Hf (2−), −4.52 eV for the Hf vacancy (4−), −2.10 eV for the Sr vacancy (2−), −3.11 eV for O on Sr (4−), −1.02 eV for interstitial O (2−), −1.38 eV for the B vacancy (3−), −0.81 eV for the Hf vacancy (3−, spin 1/2), 0.89 eV for O on Hf (4−), 0.72 eV for B on O (3−), 0.90 eV for O on Sr (3−, spin 1/2), 1.27 eV for B on O (2−, spin 1/2), 0.76 eV for B on Hf (−), 1.67 eV for the B vacancy (2−, spin 1/2), 2.84 eV for O on B (3−), 4.23 eV for O on Hf (3−, spin 1/2), 3.46 eV for O on Sr (2−), 2.12 eV for interstitial O (−, spin 1/2), 2.60 eV for the Sr vacancy (−, spin 1/2), 5.59 eV for O on B (2−, spin 1/2), 2.83 eV for Sr on Hf (−, spin 1/2), 8.62 eV for Sr on O (3−, spin 1/2), 3.00 eV for B on O (−), 8.56 eV for Sr on O (2−), 8.85 eV for O on Hf (2−), 7.69 eV for O on Sr (−, spin 1/2), 8.97 eV for O on B (−) and 14.65 eV for O on Hf (−, spin 3/2). Where a defect costs more at a greater charge, by these energies it never takes that charge with the Fermi level in the gap. For O on Hf (6−), O on B (5−), Sr on O (4−), Hf on O (2−), Hf on O (4−), Hf on O (−) and Hf on O (3−) there is only a rough estimate from PBEsol, by which each would pin the Fermi level later. Sr on Hf (2−) has 6 O at 2.42 Å, where Hf had 6 O at 2.07 Å.", "The BO₃ vacancy (4+), O on Sr (4+), O on Sr (3+), O on Hf (2+), O on Hf (+), O on B (3+) and O on B (2+) are left out, since each doesn't hold that charge here, and takes electrons from the valence band or from distant atoms. Sr on O (−) is left out, since it doesn't hold that charge here, and gives electrons to the conduction band or to distant atoms. Whether a defect holds a charge was tested only in PBEsol or r²SCAN, so a state that is left out might be held with the Fermi level between r²SCAN's band edge and HSE06's. A hole or an electron in a wide orbital that is made of a band's own states is taken to move with that band's edge from r²SCAN to HSE06. The formation energies above include that change, which is 1.67 eV for O on Hf (−, spin 3/2) and 0.83 eV for Sr on Hf (−, spin 1/2)."]}, "run_times": {"this_property": ["Our DFT code, HSE06 single point with band energies (32 atoms, 3×3×3 k-mesh, bands at 1 k-point): 1.9 min on 16 vCPUs (AMD EPYC).", "Our DFT code, r²SCAN single point with band energies (32 atoms, 54 k-points, bands at 4 k-points): 10 s on 16 vCPUs (AMD EPYC).", "Our DFT code, r²SCAN DFPT Γ-point phonons, permittivity and Born charges with their ground state (32 atoms, 3×3×3 k-mesh, further k-points of its own for the field's response): 76 s on 16 vCPUs (AMD EPYC).", "pydefect, finite-size charge corrections, 208 runs: 2 to 4 s each on 4 vCPUs, summing to 8.4 min.", "Its runs, timed or not, include those on the perfect crystal, and any on an element, but not those behind its hull of competing phases."]}}